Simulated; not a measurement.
{"film": "amorphous In–Ga oxide (In:Ga = 2:1)", "defect": "one added H", "method": "Plane-wave PAW DFT in VASP 6.6.1, with the potentials In_d, Ga_d_GW, Zn, O and H, at 450 eV, in a periodic amorphous cell of about 72 metal atoms, made self-consistent at the one k-point (¼, ¼, ¼). Each run begins with a rough one in PBEsol, which in a charged cell gives a BRMIX warning, as it starts from neutral atoms. Every run is a single point at a structure that r²SCAN relaxed in our DFT code, in a cell that a learned potential had quenched. A defect's structure is a minimum from a search about one site. It needn't be the lowest there, nor its charge the stable one. The cell has one defect for about 100 O, and a uniform background cancels any charge. Its O are matched to the perfect film's by the least movement, which also names any vacant site, and a distance from the defect is from the nearest of that site and its H. r²SCAN and LAK are meta-GGAs, and HSE06 is a screened hybrid. A shift is a core electron's binding energy, as XPS sees it, less its element's mean in the perfect cell. An initial-state shift has no hole, and is that of the depth of r²SCAN's 1s level, for the metals too. A shift with the hole comes from the cost in total energy of taking an electron from one atom's O 1s, In 3d, Ga 2p or Zn 2p shell and out of the cell, while the valence electrons relax, without spin, and the atoms and the other core electrons are held. That cost less the 1s level's depth is set against its mean over eight O, or two atoms of that metal, drawn at random from the perfect cell, and the difference is added to the initial-state shift. A defect's cell is aligned with the perfect one on the levels of the half of the atoms that lie furthest from the defect. The atoms described are any hydroxyl's O, the nearest metal to any H on metal and, where electrons are trapped, the nearby metal or pair of metals whose spheres gain most s electrons in r²SCAN. Beside an H, those must also match the metals that hold the electrons in our DFT code. If that leaves no O or no metal, the most changed one is added, which is that within 4 Å whose 1s level the defect moves most, up or down. In, Ga and Zn count as bonded to O within 2.65, 2.35 and 2.5 Å, and to H within 2.45, 2.2 and 2.25, and H to O within 1.3.", "film's_making": "The film is modelled by 8 cubic, periodic and stoichiometric cells of 180 atoms, with no surface and no hydrogen of their own. A learned potential cooled each from a melt, at 10 K/ps from 1,900 to 700 K, at no pressure. r²SCAN relaxed the cells to zero pressure, though a cube keeps a shear stress of about 1 GPa, and aged them: it put a vacancy (neutral, and +2) or a proton at each O, or a hydride beside each metal atom, relaxed, undid that and relaxed again, and kept any form that was over 0.04 eV lower with no O–O or metal–metal bond. A wider search can still find lower ones. A sputtered or ALD film isn't made so, and its structure may differ.", "known_errors": "An initial-state shift can have the wrong sign beside a defect: in our first 450 or so defects, r²SCAN's hole added 0.4 to 1.0 eV at a hydroxyl, and took 0.3 to 1.0 eV from a metal with trapped electrons, 0.2 ± 0.1 from a hydride's metal and 0.1 ± 0.2 from an O beside a vacancy. Beside a charged defect that was alone, with no free carriers, the shifts would be roughly 0.2 eV higher for each positive charge and lower for each negative one, which can be 100% of them, and that isn't added. The few drawn atoms leave the zero of the shifts with a hole unsure by about 0.04 eV, or 8% of a shift of 0.5 eV. In five defects' cells, a cutoff of 600 eV or four k-points moved r²SCAN's shifts by at most 0.01 eV, or 2% of their mean size. Between gases, such shifts were within about 5% of those of PySCF with all electrons, though each metal had only two or three gases. No larger cell was tried, and no second code has repeated a film.", "lab_check": "Against hydroxyls' measured O 1s shifts in eight crystalline hydroxides and oxyhydroxides, r²SCAN's were 14% (0.16 eV) off on average, mostly too small, which passes our bar of 25%. LAK's and HSE06's were 12% off. In amorphous InGaZnO₄, ZnGa₂O₄ and ZnAl₂O₄, seven separations of O 1s from a metal's line, less the same in that metal's own oxide, were 92% (0.23 eV) off in r²SCAN, which misses that bar, though the sources themselves scatter by 0.1 to 0.3 eV. The shifts of metal–metal bonds in GaSe and InSe had the right sign and were 33% too small, but are too few for a test. No shift at a vacancy or a hydride was checked.", "series": "XPS shifts: added H atoms in amorphous In–Ga oxide (In:Ga = 2:1)", "cell": {"name": "cell 7, site 137", "atoms_with_no_defect": "In48 Ga24 O108", "side_Å": 13.21, "film's_density_g/cm³": 6.44}, "charge": "+1", "hydrogen_is": "a hydroxyl", "atoms_within_4_Å_of_the_defect_or_described_below,_by_their_numbers_in_this_cell,_xyz_in_Å": "H 180: 0.00 0.00 0.00; O 119: -0.16 0.26 0.94; O 153: 0.93 -0.63 -1.45; O 93: -2.00 -0.23 -0.98; In 16: -2.08 1.13 0.83; In 5: 0.09 -1.52 2.04; O 107: 2.05 1.56 -0.19; In 7: 2.51 -0.66 -0.12; O 165: -0.77 -2.59 0.03; In 28: -0.67 -1.77 -2.14; Ga 68: 1.15 2.64 0.97; O 110: 2.19 -1.04 1.88; In 13: 1.19 1.10 -2.61; O 123: -0.63 3.00 0.67; In 24: -2.17 1.30 -2.41; O 150: -0.21 2.64 -2.30; O 114: -0.69 0.08 -3.52; O 178: 0.20 -0.29 3.76; O 137: -2.76 2.54 -0.75; O 112: -1.88 1.80 2.88; O 179: -3.43 -0.15 1.82", "atoms": [{"line": "O 1s of atom 119", "is": "a hydroxyl's O", "neighbours_(and_how_many_O_each_metal_has)": "In at 2.10 Å (6 O), In at 2.12 Å (6 O); H at 0.982 Å", "from_the_defect_Å": 0.98, "in_the_perfect_film": "Ga at 1.86 Å (4 O), In at 2.06 Å (6 O), In at 2.09 Å (6 O)", "moved_from_there_Å": 0.08, "initial-state_shift_in_r²SCAN_eV": 0.2, "of_which_the_change_from_the_perfect_film_eV": 0.85, "shift_with_the_hole_eV": {"r²SCAN": 0.9, "LAK": 1.01, "HSE06": 0.88}}, {"line": "Ga 2p of atom 68", "is": "the most changed metal within 4 Å", "neighbours": "O at 1.82, 1.82, 1.85 and 1.95 Å; nearest metal In at 3.04 Å", "from_the_defect_Å": 3.04, "in_the_perfect_film": "O at 1.83, 1.83, 1.85 and 1.86 Å; nearest metal In at 3.04 Å", "moved_from_there_Å": 0.8, "initial-state_shift_in_r²SCAN_eV": -0.29, "of_which_the_change_from_the_perfect_film_eV": 0.21, "shift_with_the_hole_eV": {"r²SCAN": -0.3, "LAK": -0.32, "HSE06": -0.32}}], "other_atoms_within_4_Å": {"columns": "the atom (and its neighbours), its distance from the defect in Å, its initial-state shift in r²SCAN, and the change in that from the perfect film, in eV", "rows": ["O 153 (In3) 1.83 -0.23 0.35", "O 93 (In4) 2.24 -0.21 0.00", "In 16 (6 O) 2.51 0.05 0.12", "In 5 (6 O) 2.54 -0.23 0.11", "O 107 (In3Ga) 2.59 0.14 -0.07", "In 7 (6 O) 2.60 -0.39 0.12", "O 165 (In3Ga) 2.70 0.10 0.03", "In 28 (7 O) 2.85 0.17 0.14", "O 110 (In3) 3.07 -0.53 0.07", "In 13 (6 O) 3.07 0.37 0.11", "O 123 (In3Ga) 3.13 -0.21 0.16", "In 24 (6 O) 3.50 -0.06 0.01", "O 150 (In3Ga) 3.51 0.27 0.00", "O 114 (In4, was In4Ga) 3.59 -0.41 0.02", "O 178 (In3) 3.78 -0.49 0.10", "O 137 (In4) 3.82 0.19 0.10", "O 112 (In2Ga) 3.88 -0.22 0.09", "O 179 (In3) 3.88 -0.43 -0.03"]}, "initial-state_shifts_in_r²SCAN_of_the_cell's_107_O_other_than_a_hydroxyl's": {"mean_change_from_the_perfect_film_of_the_12_within_4_Å_eV": 0.07, "greatest_eV": {"here": 0.89, "at_the_same_sites_in_the_perfect_film": 0.89}, "number_over_+0.8_eV": {"here": 3, "at_the_same_sites_in_the_perfect_film": 3}}, "rough_addition_to_the_shifts_beside_the_defect_if_it_were_alone,_with_no_background_or_free_carriers,_as_a_point_charge_in_the_film's_calculated_static_permittivity_eV": 0.17, "mean_seconds_for_one_hole_on_16_vCPUs,_with_the_last_two_starting_from_r²SCAN's_orbitals": {"the start in PBEsol": 275, "r²SCAN": 410, "LAK": 732, "HSE06": 2762}, "run_times": ["r²SCAN ground state, with core levels and field gradients, in VASP, 2 runs (180 to 181 atoms): 545 to 745 s each on 16 vCPUs (AMD EPYC, Intel Xeon).", "single points with a core hole in r²SCAN, then LAK, then HSE06, in VASP, 2 runs (181 atoms): 3,791 to 4,572 s each on 16 vCPUs (AMD EPYC).", "LAK ground state, with core levels and field gradients, in VASP (181 atoms): 1,119 s on 16 vCPUs (AMD EPYC).", "HSE06 ground state, with core levels and field gradients, in VASP (181 atoms): 2,879 s on 16 vCPUs (Intel Xeon)."]}